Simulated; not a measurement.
{"formula": "SrLaIr", "space_group": "P3m1", "property": "relaxed structure and formation energy", "method": {"name": "r²SCAN+rVV10", "program": "our DFT code", "known_error": "On layered crystals in our tests, it missed measured formation enthalpies by 0.08 eV per atom and volumes by 1.9% on average. Its competing phases and elements may have used any of our builds. Put on one zero, their energies agreed within 0.13 meV per atom in nine of ten, but about one magnetic run in fifty ended in another state."}, "notes": ["A learned potential took the relaxation's first steps, and DFT finished it. No distortion of lower symmetry was looked for, except any that an order of spins or orbitals brings, so the crystal may be unstable against one.", "The values with spin–orbit coupling rest on a further run, with no atom moved. All the others leave it out. In our tests on six compounds, our DFT code and VASP differed by 0.01 eV per atom on average in the coupling's effect on the formation energy.", "The hull is built from a list of measured and predicted phases of these elements, in the same method. Most of those were relaxed by a learned potential and then loosely by DFT, which in a few left the potential's cell as it was.", "In our tests the cohesive energies of 22 transition metals missed by 0.4 eV per atom on average, and a compound carries its elements' errors in proportion.", "The states at the Fermi level are averaged over about 0.1 eV."], "values": {"formation_energy_eV_per_atom": -0.387, "energy_above_hull_meV_per_atom": 112, "cohesive_energy_eV_per_atom": 4.98, "band_gap_eV": 0.0, "states_at_fermi_level_per_eV_per_atom": 0.47, "unenhanced_sommerfeld_coefficient_mJ_per_K2_per_mol_of_atoms": 1.12, "density_g_per_cm3": 6.54, "volume_Å3_per_atom": 35.45, "magnetic_order": "none", "formation_energy_with_spin_orbit_eV_per_atom": -0.343, "band_gap_with_spin_orbit_eV": 0.0, "states_at_fermi_level_with_spin_orbit_per_eV_per_atom": 0.47, "dimensions_of_bonding": 2, "is_polar": true, "nearest_neighbours_Å": {"La–Ir": 2.78, "Sr–Ir": 3.03}, "neighbours": {"Sr": "3 Ir at 3.03 Å", "La": "3 Ir at 2.78 Å", "Ir": "3 La at 2.78 Å and 3 Sr at 3.03 Å"}, "shortest_distances_of_other_pairs_Å": {"Sr–La": 3.98}, "lowest_mixture_of_other_formulas": [{"formula": "LaIr", "space_group": "P6_3/mmc", "share_of_atoms": 0.667, "formation_energy_eV_per_atom": -0.748, "structure_is_from": "Alexandria"}, {"formula": "Sr", "share_of_atoms": 0.333}], "energy_above_that_mixture_meV_per_atom": 112}, "structure": {"cell": {"a": 4.218, "c": 6.902}, "sites": [["Sr", "1a", 0, 0, 0], ["La", "1b", "1/3", "2/3", 0.4569], ["Ir", "1c", "2/3", "1/3", 0.2624]], "relaxed_in": "r²SCAN+rVV10", "before_relaxation": {"source": "a calculated one from the Alexandria database", "space_group": "P3m1", "cell": {"a": 4.267, "c": 6.856}, "sites": [["Sr", "1a", 0, 0, 0], ["La", "1b", "1/3", "2/3", 0.4594], ["Ir", "1c", "2/3", "1/3", 0.2647]]}}, "notes_on_the_results": {"notes": ["The strongest bonds, judged by their lengths, form layers, and the shortest contact between those is Sr–La at 4.47 Å.", "The formation energy is relative to fcc Sr (ferromagnetic in r²SCAN+rVV10, unlike the real metal; the moments lower that metal by about 8 meV per Sr atom), double hcp La and fcc Ir.", "Another structure of this formula, one from Alexandria in space group P2_1/m, lies 74 meV per atom below the crystal. That structure has a formation energy of −0.461 eV per atom and 31.5 Å³ per atom, and is listed with 6 atoms in its primitive cell. On its own mesh of k-points, that structure's gap is zero in r²SCAN+rVV10.", "No lower state came from starting with parallel spins."]}, "run_times": {"relaxation_and_ground_state": ["The learned potential PET-MAD, first guess at the structure, which DFT may not use (3 atoms): 9 s on 4 vCPUs (AMD EPYC).", "Our DFT code, r²SCAN+rVV10 single point, 4 runs (3 atoms): from 5 s (375 k-points, light settings) to 17 s (375 k-points, spin-polarised, light settings) on 4 vCPUs, summing to 43 s.", "Our DFT code, r²SCAN+rVV10 relaxation (3 atoms, 450 k-points, 6 steps): 15 s on 4 vCPUs (AMD EPYC).", "Our DFT code, r²SCAN+rVV10 relaxation (3 atoms, 2,430 k-points, 6 steps): 25 s on 16 vCPUs (Intel Xeon).", "Our DFT code, r²SCAN+rVV10 single point with band energies (3 atoms, 450 k-points, bands at 231 k-points): 14 s on 4 vCPUs (AMD EPYC).", "Our DFT code, r²SCAN+rVV10 single point with density of states (3 atoms, 1,728 k-points): 15 s on 4 vCPUs (AMD EPYC).", "Our DFT code, r²SCAN+rVV10+SOC single point with density of states (3 atoms, 1,728 k-points): 39 s on 16 vCPUs (Intel Xeon).", "Together these used 23 vCPU-minutes."]}}